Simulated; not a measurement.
{"formula": "HgCl", "space_group": "I4/mmm", "property": "the electronic and static permittivities, Born charges and optical vibrations at Γ", "method": {"name": "the dielectric response, starting from the crystal as relaxed in r²SCAN+D4", "program": "our DFT code", "run_in": "r²SCAN+D4", "as_run": ["Our DFT code calculated the response to a field by perturbation theory in r²SCAN, and the vibrations at Γ from displacements in r²SCAN+D4, for the relaxed crystal."], "by_quantity": ["birefringence: r²SCAN, of the electrons alone, at long wavelengths; in size", "electronic permittivity: r²SCAN", "refractive index: r²SCAN, of the electrons alone, at long wavelengths"], "in_general": "Perturbation theory gives the electronic permittivity and, except in most magnets, the Born charges. Where it can't take the ground state's functional, another stands in. Harmonic vibrations give the ions' part. Against measurements, r²SCAN's electronic permittivity was typically 5% off (HSE06's 2%), at worst 31% high or 66% low, and the top frequency 3%. Across 120 crystals, r²SCAN's static permittivity was typically 4% off below 20, and 21% above. Our DFT code gives the electrons' response and force constants. A repeat uses VASP. Our own scripts take slopes where runs give only forces or Berry phases, impose symmetry and sum rules, find the modes, and apply Gonze and Lee's formulas."}, "notes": ["Our DFT code calculated the response to a field by perturbation theory in r²SCAN, and the vibrations at Γ from displacements in r²SCAN+D4, for the relaxed crystal."], "structure": {"cell": {"a": 4.465, "c": 11.014}, "sites": [["Hg", "4e", 0, 0, 0.1162], ["Cl", "4e", 0, 0, 0.3383]], "relaxed_in": "r²SCAN+D4", "starting_structure": "a measured one from the Crystallography Open Database"}, "values": {"electronic_permittivity": "4.74 (in r²SCAN)", "static_permittivity": 12.5, "refractive_index": "2.177 (in r²SCAN)", "birefringence": "0.592 (in r²SCAN)", "lowest_optical_vibration_at_Γ_in_cm⁻¹": 41, "highest_vibration_at_Γ_without_the_longitudinal_shift_in_cm⁻¹": 268, "highest_vibration_at_Γ_with_the_longitudinal_shift_in_cm⁻¹": 279}, "notes_on_the_results": {"notes": ["Electronic permittivity ε∞, with the ions held: 3.85 in the plane of a and b and 6.52 along c, with a mean of 4.74. Well below the gap and above the vibrations, the mean gives a refractive index of 2.177, and the birefringence is 0.592, with the higher index for a field along c.", "Born charges in e, as means over directions: Hg +1.68 (principal values +1.31, +1.31 and +2.40), Cl −1.68 (principal values −2.40, −1.31 and −1.31).", "Static permittivity, with the ions free and the cell held: 13.9 in the plane of a and b and 9.82 along c, with a mean of 12.5. Of the 7.78 that the ions add to the mean, 6.68 comes from the vibration at 72 cm⁻¹ (kinetic energy 85% Cl and 15% Hg) and 1.10 from that at 228 cm⁻¹ (85% Cl and 15% Hg). The polar vibrations' mean frequency, weighted by what each adds and taken over inverse squares, is 77 cm⁻¹.", "Optical vibrations at Γ, without the longitudinal shift, in cm⁻¹: 41 (×2), 72* (×2), 137 (×2), 161, 228*, 268. Those marked * are infrared-active. The lowest one's kinetic energy is 99% Hg, and the highest one's 71% Cl and 29% Hg. With the field that a long polar wave brings, the highest frequency in any direction is 279 cm⁻¹, and that vibration's kinetic energy is 85% Cl and 15% Hg."]}, "run_times": {"this_calculation": ["Our DFT code, r²SCAN+D4 finite-difference Γ-point phonons with their ground state (4 atoms, 75 k-points): 40 s on 4 vCPUs (Intel Xeon).", "Our DFT code, r²SCAN DFPT permittivity and Born charges with their ground state (4 atoms, 75 k-points, 144-point k-mesh for the field's response in a reduced basis): 2.2 min on 4 vCPUs (AMD EPYC).", "Together these used 12 vCPU-minutes."]}}